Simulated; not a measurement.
{"formula": "Cu2VO3(PO4)", "space_group": "Cm", "property": "piezoelectric response", "method": {"name": "r²SCAN, from the Berry phases and stresses of strained cells, the Born charges and the vibrations at Γ, at 0 K, with those charges from Berry phases, and with the electronic permittivity in HSE06, in its magnetic order", "program": "dft", "known_error": "In our tests of r²SCAN on three crystals like wurtzite, d₃₃ was 2 to 20% from the measured one, and a soft crystal's coefficients, or those whose electrons' and atoms' parts largely cancel, can be much further off; none of those tests was on a magnet."}, "notes": ["Perturbation theory here doesn't take r²SCAN with spin, so the electronic permittivity, on which k² and g rest in part, is HSE06's. In our tests HSE06's electronic permittivity was 5% below the measured one in MnO, and 7 to 25% below PBEsol+U's in four oxides.", "The coefficients are the independent ones of one domain, in Voigt's notation, with x along a and y in the plane of a and b. e is for a held strain, and d for a free crystal. Both change sign in the inverted crystal.", "The remaining notes are on the crystal's structure and ground state.", "r²SCAN can choose the wrong magnetic order, or give one to a crystal that really has none."], "caution": "Some of these results are doubtful; see the notes after them.", "structure": {"cell": {"a": 7.282, "b": 8.116, "c": 4.823, "beta": 112.05}, "sites": [["Cu", "4b", 0, 0.1851, 0], ["V", "2a", 0.3064, 0, 0.5978], ["P", "2a", 0.7028, 0, 0.4132], ["O", "2a", 0.1126, 0, 0.2523], ["O", "2a", 0.5268, 0, 0.5238], ["O", "2a", 0.8929, 0, 0.7058], ["O", "4b", 0.196, 0.3436, 0.2366], ["O", "4b", 0.2968, 0.1659, 0.7964]], "relaxed_in": "r²SCAN", "starting_structure": "a calculated one from the Open Quantum Materials Database"}, "values": {"largest_longitudinal_e_C_per_m2": 0.56, "largest_longitudinal_d_pC_per_N": null, "largest_shear_d_pC_per_N": null, "size_of_hydrostatic_d_pC_per_N": 6.8, "largest_longitudinal_g_mV_m_per_N": null, "largest_thickness_coupling_k2_percent": 2.1, "largest_shear_thickness_coupling_k2_percent": null, "largest_clamped_film_e31f_C_per_m2": 0.58, "largest_harvesting_figure_GPa": 4.0, "e_C_per_m2": {"e11": -0.11, "e12": -0.2, "e13": -0.16, "e15": -0.11, "e24": 0.01, "e26": -0.13, "e31": 0.4, "e32": 0.33, "e33": 0.53, "e35": 0.23}, "d_pC_per_N": null, "elastic_constants_GPa": {"C11": 56.2, "C12": 29.9, "C13": 53.1, "C22": 212, "C23": 93.0, "C33": 167, "C44": 75.6, "C55": 47.9, "C66": 17.7, "C15": 12.2, "C25": 26.2, "C35": 46.1, "C46": 21.6}}, "ground_state": {"method": "r²SCAN", "program": "dft", "energy_above_hull_meV_per_atom": 8, "magnetic_order": "antiferromagnetic"}, "notes_on_the_results": {"notes": ["The longitudinal e is largest in size along (x, y, z) = (0.20, 0.00, 0.98), at +0.56 C/m². Of that, +0.26 comes from the electrons with the atoms held, and +0.30 from the atoms' shifts, to which the vibration at 949 cm⁻¹ (73% O and 24% P, by kinetic energy) gives +0.40.", "A plate's most nearly longitudinal thickness vibration has a coupling k² of up to 2.1%, with the plate's normal along (x, y, z) = (0.04, 0.00, 1.00). Along it, the static permittivity with the cell held is 9.4, and the stiffness against stretching is 175 GPa. A shear thickness vibration's k² is too unsure to count as a result, since a small error in the forces would change it by more than a quarter.", "In a film that its substrate holds in the plane, the transverse coefficient e₃₁,f, which is the charge on its faces for a stretch in the plane, is up to 0.58 C/m² in size, with the film's normal along (x, y, z) = (−0.81, 0.00, 0.59). With that normal, e₃₁,f is +0.58 C/m² for a stretch along (x, y, z) = (0.59, 0.00, 0.81), against +0.33 for one across that. Of the +0.58, +0.23 comes from the electrons with the atoms held, and +0.35 from the atoms' shifts, to which the vibration at 87 cm⁻¹ (43% O and 42% Cu, by kinetic energy) gives +0.52. The harvesting figure e₃₁,f²/ε is up to 4.0 GPa, with the normal along (x, y, z) = (−0.81, 0.00, 0.58), where the film's relative permittivity is 9.6.", "The strain coefficients d are too unsure to count one by one, since together they would change by more than a quarter with C₁₁, C₂₂, … C₆₆ each 1 GPa stiffer and the vibrations stiffer by their likely error. Most of that change comes from the vibrations, the lowest of which is at 64 cm⁻¹. So stiffened, the largest longitudinal d would be 3.8 pC/N, a plate's largest voltage coefficient g would be 53.8 mV m/N and the largest shear coefficient would be 8.1 pC/N. The hydrostatic coefficient, which is the polarisation that an equal pressure on all sides gives, is less sensitive, and is 6.8 pC/N in size.", "Those oversensitive figures came out as follows: the shear k² 2.1%, the largest longitudinal d 5.3 pC/N, a plate's largest g 74.1 mV m/N and the largest shear coefficient 11.9 pC/N.", "A comparison in PBEsol, with a U of 7 eV on Cu and 2.4 eV on V, on the crystal relaxed again, gave no result. With the atoms free, the lowest eigenvalue of the elastic constants, which counts a shear's constant twice, is −6.5 GPa. That rests on the vibration at 45 cm⁻¹, a small error in which would change it greatly, so the calculation can't tell whether the crystal is mechanically stable. That relaxation, and any run in PBEsol with phonons or Berry phases, count in this record's times, but not in its values.", "The remaining notes are on the crystal's structure and ground state.", "The crystal's relaxation moved far from the starting structure.", "Without a U, the gap in r²SCAN of a compound with moments on an open d shell can be several times too narrow."]}, "run_times": {"this_property": ["r²SCAN finite-difference Γ-point phonons with their ground state (22 atoms, 108 k-points, spin-polarised): 21 min on 16 vCPUs (AMD EPYC).", "r²SCAN single point with Berry-phase polarisation, 48 runs (22 atoms, spin-polarised): from 23 s (140 k-points) to 90 s (240 k-points) on 16 vCPUs (AMD EPYC), summing to 50 min.", "HSE06 single point (22 atoms, 36 k-points, spin-polarised): 86 s on 16 vCPUs (AMD EPYC).", "HSE06 DFPT permittivity and Born charges with their ground state (22 atoms, 36 k-points, further k-points of its own for the field's response, spin-polarised): 9.1 min on 32 vCPUs (AMD EPYC).", "PBEsol+U single point, 4 runs (22 atoms, spin-polarised): from 12 s (20 k-points, light settings) to 33 s (40 k-points) on 4 vCPUs (AMD EPYC), summing to 92 s.", "PBEsol+U single point (22 atoms, 144 k-points, spin-polarised): 30 s on 16 vCPUs (AMD EPYC).", "PBEsol+U search for the lowest filling of the orbitals, 2 runs (22 atoms, 12 k-points, spin-polarised, light settings): 12 to 37 s each on 4 vCPUs (AMD EPYC).", "PBEsol+U relaxation (22 atoms, 40 k-points, spin-polarised, 8 steps): 26 s on 16 vCPUs (AMD EPYC).", "PBEsol+U single point with band energies, 3 runs (22 atoms, 144 k-points, spin-polarised): from 31 s (bands at 31 k-points) to 55 s (bands at 104 k-points) on 16 vCPUs (AMD EPYC), summing to 2.0 min.", "PBEsol+U DFPT Γ-point phonons, permittivity and Born charges with their ground state (22 atoms, 60 k-points, further k-points of its own for the field's response, spin-polarised): 3.5 min on 16 vCPUs (AMD EPYC).", "PBEsol+U single point with Berry-phase polarisation, 9 runs (22 atoms, 140 k-points, spin-polarised): 23 to 49 s each on 16 vCPUs (AMD EPYC), summing to 5.5 min.", "Together these used 28 vCPU-hours."]}}